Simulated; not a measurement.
{"formula": "ZnNiCr4O8", "space_group": "Cm", "property": "relaxed structure and formation energy", "method": {"name": "r²SCAN+U (U = 2.4 eV on Ni and 1 eV on Cr)", "program": "dft", "known_error": "On oxides and halides with a U in our tests, it missed measured formation enthalpies by 0.03 eV per atom and volumes by 1% on average. Its competing phases and elements may have used any of our builds. Put on one zero, their energies agreed within 0.13 meV per atom in nine of ten, but about one magnetic run in fifty ended in another state."}, "notes": ["A learned potential took the relaxation's first steps, and DFT finished it. No distortion of lower symmetry was looked for, except any that an order of spins or orbitals brings, so the crystal may be unstable against one.", "The hull is built from a list of measured and predicted phases of these elements, in the same method. Most of those were relaxed by a learned potential and then loosely by DFT, which in a few left the potential's cell as it was.", "The energies of the metals with a U, and of O₂, F₂ and Cl₂, each have a shift that is fitted to measured formation enthalpies.", "A label such as Cr1 counts that element's sites, in the structure's order.", "The formation energy is relative to hcp Zn, Ni's fitted energy, Cr's fitted energy and O₂'s fitted energy.", "Its gap is called direct or indirect in the zone of the magnetic cell, which is twice as large as the crystal's primitive cell and folds its bands.", "In our tests on oxides, the gap in r²SCAN with a U missed measured ones by 0.5 eV on average, and was about as often too wide as too narrow.", "r²SCAN+U can choose the wrong magnetic order, or give one to a crystal that really has none.", "With a U, an order of the d orbitals can distort a crystal far more than it really does."], "caution": "Some of these results are doubtful; see the notes after them.", "structure": {"cell": {"a": 10.109, "b": 5.887, "c": 5.904, "beta": 124.57}, "sites": [["Zn", "2a", 0, 0, 0], ["Ni", "2a", 0.2515, 0, 0.7594], ["Cr", "2a", 0.6249, 0, 0.3791], ["Cr", "2a", 0.6251, 0, 0.8763], ["Cr", "4b", 0.3739, 0.2506, 0.3767], ["O", "2a", 0.3844, 0, 0.6124], ["O", "2a", 0.3877, 0, 0.1665], ["O", "2a", 0.8634, 0, 0.1376], ["O", "2a", 0.8638, 0, 0.5939], ["O", "4b", 0.1123, 0.2701, 0.6133], ["O", "4b", 0.1343, 0.274, 0.1357]], "relaxed_in": "r²SCAN+U (U = 2.4 eV on Ni and 1 eV on Cr)", "before_relaxation": {"source": "a calculated one from the Materials Project", "space_group": "F-43m", "cell": {"a": 8.466}, "sites": [["Zn", "4a", 0, 0, 0], ["Ni", "4c", 0.25, 0.25, 0.25], ["Cr", "16e", 0.625, 0.625, 0.625], ["O", "16e", 0.3853, 0.3853, 0.3853], ["O", "16e", 0.8635, 0.8635, 0.8635]]}}, "values": {"formation_energy_eV_per_atom": -2.143, "energy_above_hull_meV_per_atom": 12, "band_gap_eV": 2.47, "gap_is_direct": false, "least_direct_gap_eV": 2.5, "density_g_per_cm3": 5.28, "volume_Å3_per_atom": 10.33, "magnetic_order": "antiferromagnetic", "kind_of_order_is_decided_in_this_method": false, "net_moment_μB_per_formula_unit": 0.0, "dimensions_of_bonding": 3, "is_polar": true, "nearest_neighbours_Å": {"Zn–O": 1.96, "Ni–O": 1.97, "Cr–O": 1.98}, "neighbours": {"Zn": "4 O (3 at 1.96 and 1 at 1.97 Å) [ZnO₄ tetrahedron]", "Ni": "4 O (3 at 1.97 and 1 at 1.98 Å) [NiO₄ tetrahedron]", "Cr1, Cr2 and Cr3": "6 O at 1.98 to 2.01 Å [CrO₆ octahedron, angles 83 to 97°]", "O1, O2 and O5": "1 Ni at 1.97 to 1.98 Å and 3 Cr at 1.98 to 2.01 Å", "O3, O4 and O6": "1 Zn at 1.96 to 1.97 Å and 3 Cr at 1.99 to 2.00 Å"}, "shortest_distances_of_other_pairs_Å": {"Cr–Cr": 2.92, "Zn–Cr": 3.43, "Ni–Cr": 3.43, "Zn–Ni": 3.55}, "lowest_mixture_of_other_formulas": [{"formula": "ZnCr2O4", "space_group": "Fd-3m", "share_of_atoms": 0.5, "formation_energy_eV_per_atom": -2.261, "structure_is_from": "the Materials Project"}, {"formula": "Cr2O3", "space_group": "R-3c", "share_of_atoms": 0.357, "formation_energy_eV_per_atom": -2.375, "structure_is_from": "the Materials Project"}, {"formula": "NiO", "space_group": "Fm-3m", "share_of_atoms": 0.143, "formation_energy_eV_per_atom": -1.234, "structure_is_from": "the Materials Project"}], "energy_above_that_mixture_meV_per_atom": 12}, "notes_on_the_results": {"notes": ["The crystal's relaxation began in space group F-43m with 14 atoms in the primitive cell, and didn't keep that symmetry.", "Through its 4 O, Zn shares corners with 12 Cr. Through its 4 O, Ni shares corners with 12 Cr. Through its 6 O, each Cr shares edges with 6 Cr, and corners with 3 Zn and 3 Ni.", "Another structure of this formula, one from the Materials Project in space group R3m, lies 1 meV per atom above the crystal, which counts as a tie, and has nearly the same volume.", "The magnetic order is undecided, since the lowest states are too close to rank with confidence.", "The magnetic order is in doubt, since the runs that ranked the orders may have filled the orbitals differently.", "Occupations of the d shells' natural orbitals, out of 1 for each spin, with U = 1 eV on Cr and 2.4 eV on Ni: Ni, majority 1.00 × 2, 0.99 × 3 and minority 1.00 × 2, 0.99, 0.12 × 2; Cr1, majority 0.98 × 3, 0.31, 0.30 and minority 0.24 × 2, 0.09 × 3; Cr3, majority 0.98 × 3, 0.31, 0.30 and minority 0.24 × 2, 0.09 × 3; Cr2, majority 0.98 × 3, 0.31 × 2 and minority 0.24 × 2, 0.09 × 3.", "The electrons with a U may settle in several states, and this is the lowest that a search found in this cell. The orbitals with a U have less symmetry than the starting structure, and the atoms were free to follow."]}, "run_times": {"relaxation_and_ground_state": ["The learned potential PET-OMat, first guess at the structure, which DFT may not use (14 atoms): 14 s on 4 vCPUs (Intel Xeon).", "r²SCAN+U single point, 2 runs (14 atoms, 4×4×4 k-mesh, spin-polarised): 21 to 23 s each on 4 vCPUs (AMD EPYC).", "r²SCAN+U search for the lowest filling of the orbitals, 4 runs (spin-polarised, light settings): from 80 s to 5.5 min (both of those: 14 atoms, 16 k-points) on 4 vCPUs (AMD EPYC), summing to 13 min.", "r²SCAN+U single point, 23 runs: from 7 s (14 atoms, 4×4×4 k-mesh, light settings) to 82 s (28 atoms, 24 k-points, spin-polarised, light settings) on 4 vCPUs (AMD EPYC), summing to 7.2 min.", "r²SCAN+U single point, 6 runs (28 atoms, spin-polarised): from 8 s (32 k-points, light settings) to 3.9 min (200 k-points) on 16 vCPUs (AMD EPYC), summing to 7.1 min.", "r²SCAN+U relaxation, 3 runs (14 atoms, 4×4×4 k-mesh, spin-polarised): from 20 s (6 steps) to 49 s (7 steps) on 4 vCPUs (AMD EPYC), summing to 97 s.", "r²SCAN+U relaxation, 6 runs (spin-polarised): from 18 s (14 atoms, 320 k-points, 2 steps) to 87 s (28 atoms, 32 k-points, 23 steps) on 16 vCPUs (AMD EPYC), summing to 3.6 min.", "r²SCAN+U single point with band energies, 3 runs (28 atoms, 200 k-points, spin-polarised): from 57 s (bands at 30 k-points) to 85 s (bands at 78 k-points) on 16 vCPUs (AMD EPYC), summing to 3.4 min.", "Together these used 5.2 vCPU-hours."]}}